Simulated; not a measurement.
{"molecule": "Zr(NMe2)", "what": "The cross section and rate for the ionisation of (dimethylamido)zirconium by electrons, with its polarisability, in the gas", "formula": "C2H6NZr", "ligands": {"NMe2": "dimethylamido"}, "about": "Each species is calculated as one molecule in vacuum, in its lowest form found. Molecules are chosen to fill series, and some have never been made.", "series": ["The ions of M(NMe2), in the gas", "The ions of ZrX, in the gas", "The ions of ZrFₙ(NMe2), in the gas", "The ions of ZrClₙ(NMe2), in the gas", "The ions of Zr(NH2)ₙ(NMe2), in the gas", "The ions of Zr(NMe2)ₙ, in the gas", "The ions of Zr(NMe2)(OH)ₙ, in the gas"], "method": {"structure": "The lowest form found of the neutral, a doublet, from starts that the learned potential OrbMol-v2 proposed. It was relaxed in ωB97X-D3(BJ), in PySCF.", "cross_section": "The binary-encounter-Bethe (BEB) model of Kim and Rudd (Phys. Rev. A 50, 3954), a formula with no fitted constant, on the binding and kinetic energies of Hartree–Fock orbitals from PySCF 2.15.1. Those are in def2-TZVP. The level with the largest share (76%) of the orbital that ωB97X-D3(BJ)'s ion lacks is moved to ωB97M-V's vertical ionisation energy, as is any that lies above that, and the others keep Hartree–Fock's energies, which are often too deep. The rates depend strongly on those levels, so they're rougher than the peak. It's the total over all the ions that a collision gives, but leaves out excitation followed by autoionisation. Orbitals of like energies are listed together. Atoms beyond Ne have that basis uncontracted, and SBKJC core potentials, after Huo and Kim (Chem. Phys. Lett. 319, 576). Ionisation from those cores is left out.", "on_G₀W₀'s_levels": "The same sum, on ωB97X-D3(BJ)'s orbitals in that basis, with their binding energies from PySCF's G₀W₀ (density-fitted, by analytic continuation), and with no level moved. Each estimates a band of the photoelectron spectrum, without spin–orbit coupling, though beyond about 20 eV a real band often breaks up into satellites. Levels that DFT puts deeper than 40 eV only keep DFT's energies, and are marked so. A level's make-up is Löwdin's, in the free atoms' orbitals. Each spin has levels of its own, which only roughly stand for the ion's multiplets.", "dipole_and_polarisability": "ωB97M-V without its VV10 term, in PySCF, with all electrons in x2c-TZVPPall and diffuse functions. The polarisability is the electronic part alone, from the dipole in small static fields."}, "checks_against_measurements": ["On 1 measured peak cross section of a transition metal's compound, BEB on Hartree–Fock's levels is off by 0.30 Å² (2.0%), but that is too few to judge. BEB on G₀W₀'s levels is off by 9.7%.", "The rates, and the cross sections away from the peak, aren't checked.", "On 23 measured first photoelectron bands of transition metals' compounds (mostly closed shells), G₀W₀ is off by a mean of 0.25 eV (2.6%) and at most 0.7 eV, which passes the limit of 5% that was set beforehand. Their deeper levels aren't checked.", "On 16 measured polarisabilities (of hydrides, halides, three metallocenes and OsO4), ωB97M-V is off by a mean of 0.31 Å³ (3.6%), which passes the limit of 6% that was set beforehand, as do its trends. It had no case like this one, so this counts as unchecked."], "doubts": ["Some of these results are doubtful; see the notes after them."], "vertical_ionisation_energy_eV": {"ωB97M-V": 5.84, "PBE0-D3(BJ)": 5.59, "r²SCAN-D4": 5.56, "B2GP-PLYP-D3(BJ)": 5.71, "CCSD(T)": 5.94}, "Hartree–Fock_orbitals_[binding_eV,kinetic_eV,electrons]": [[5.7, 9.9, 1, "moved to the ionisation energy"], [6.5, 14.4, 1], [8.6, 38.5, 1], [9.8, 38.1, 1], [10.1, 39.9, 1], [12.8, 42.8, 2], [14.4, 33.7, 2], [15.1, 27.6, 2], [16.6, 34.2, 2], [17.2, 26.2, 2], [17.4, 29.1, 2], [22.7, 40.7, 2], [26.2, 36.9, 2], [32.2, 47.5, 2], [39.8, 41.7, 2], [41.6, 40.5, 3], [42.0, 40.8, 1], [68.4, 27.7, 2], [306.4, 436.0, 4], [422.9, 601.9, 2]], "BEB_cross_section_Å²": {"8 eV": 1.43, "10 eV": 2.82, "12 eV": 4.14, "15 eV": 5.78, "20 eV": 8.36, "30 eV": 11.6, "50 eV": 13.7, "70 eV": 13.8, "100 eV": 13.0, "200 eV": 9.99, "500 eV": 5.75, "1000 eV": 3.46}, "its_peak": {"eV": 62, "Å²": 13.9}, "BEB_rate_coefficient_for_Maxwellian_electrons_m³_per_s": {"kT = 2 eV": {"value": 3.2e-15, "with_the_methods'_highest_and_lowest_ionisation_energies": [3.1e-15, 3.8e-15]}, "kT = 3 eV": {"value": 1.2e-14, "with_the_methods'_highest_and_lowest_ionisation_energies": [1.2e-14, 1.4e-14]}, "kT = 5 eV": {"value": 4.4e-14, "with_the_methods'_highest_and_lowest_ionisation_energies": [4.3e-14, 4.6e-14]}, "kT = 10 eV": {"value": 1.4e-13, "with_the_methods'_highest_and_lowest_ionisation_energies": [1.4e-13, 1.5e-13]}}, "on_G₀W₀'s_levels": {"G₀W₀_levels_[binding_eV,kinetic_eV,electrons,make-up]": [[5.7, 10.7, 1, "87% Zr 5s"], [6.2, 13.4, 1, "81% Zr 5s"], [6.6, 38.2, 1, "97% Zr 4d"], [9.1, 40.2, 2, "62% N 2p"], [11.7, 44.2, 2, "42% N 2p, 20% C 2p"], [13.5, 33.8, 2, "53% C 2p, 33% H 1s"], [14.2, 28.3, 2, "59% C 2p, 38% H 1s"], [15.5, 35.6, 2, "47% C 2p, 29% N 2p"], [15.8, 26.6, 2, "52% C 2p, 25% H 1s"], [16.0, 29.4, 2, "49% C 2p, 23% H 1s"], [20.2, 41.7, 2, "32% H 1s, 22% C 2s"], [23.2, 38.2, 2, "48% C 2s, 31% H 1s"], [27.5, 48.2, 2, "40% N 2s, 27% C 2s"], [36.2, 41.4, 2, "100% Zr 4p"], [37.2, 40.7, 4, "98% Zr 4p"], [60.5, 27.9, 2, "98% Zr 4s", "DFT's"], [280.4, 435.5, 4, "99% C 1s", "DFT's"], [392.0, 601.4, 2, "100% N 1s", "DFT's"]], "BEB_cross_section_Å²": {"8 eV": 1.92, "10 eV": 3.67, "12 eV": 5.19, "15 eV": 7.15, "20 eV": 10.2, "30 eV": 13.7, "50 eV": 15.9, "70 eV": 15.9, "100 eV": 14.9, "200 eV": 11.3, "500 eV": 6.44, "1000 eV": 3.87}, "its_peak": {"eV": 58, "Å²": 16.0}, "BEB_rate_coefficient_for_Maxwellian_electrons_m³_per_s": {"kT = 2 eV": 4.2e-15, "kT = 3 eV": 1.6e-14, "kT = 5 eV": 5.4e-14, "kT = 10 eV": 1.7e-13}, "agreement": "Its first level, at 5.69 eV, is 2% below ωB97M-V's vertical ionisation energy without its spin–orbit shift. Its peak is 16% above that on Hartree–Fock's levels, and its rate at kT = 3 eV is 27% above theirs."}, "in_ωB97M-V": {"dipole_moment_D": 1.54, "mean_polarisability_Å³": 22.6}, "atoms_in_ωB97X-D3(BJ)_Å": "Zr 0.000 0.000 0.000; C -1.037 1.873 -2.134; N -1.151 1.412 -0.763; C -2.189 2.084 -0.003; H -1.972 1.707 -2.684; H -0.797 2.943 -2.172; H -0.241 1.330 -2.653; H -1.997 3.163 0.057; H -2.228 1.692 1.018; H -3.175 1.931 -0.461", "notes_on_the_results": {"doubts": ["The methods disagree on the spin of Zr(NMe2): the quartet is lower in r²SCAN-D4, by up to 0.06 eV. The relaxed Zr(NMe2) is taken as the doublet in every method."]}, "run_times": ["ωB97X-D3(BJ) relaxations of a neutral species, with its vibrations, and its single points in four functionals and with spin–orbit coupling, and its ions at that structure, its Hartree–Fock orbitals and its dipole in small fields, in PySCF (10 atoms): 2,274 s on 4 vCPUs (AMD EPYC).", "ωB97X-D3(BJ) single points of a neutral and its cation, with the neutral's Hartree–Fock orbitals and G0W0 levels, in PySCF (10 atoms): 60 s on 4 vCPUs (Intel Xeon)."]}